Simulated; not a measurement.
{"formula": "Sr2PtAu3Al4", "space_group": "P-4m2", "property": "optical response and colour of a metal", "method": {"name": "r²SCAN", "program": "dft", "known_error": "In our tests on 21 metals, its reflectance near 633 nm missed the measured one by 4 percentage points in the median, but by 19 to 28 in copper, TiN and AuAl₂, and in an earlier test by 38 in VN."}, "notes": ["The spectrum is that of independent particles, without local fields or spin–orbit coupling. The free electrons' damping isn't calculated, but taken as 0.1 eV. The transitions between bands are smeared by 0.1 eV, and their lifetimes, which would smooth peaks and dips, are left out.", "A reflectance is a flat surface's at normal incidence, and the colour is that of its mirror reflection in daylight. They and ε are means over polarisations. The film is free-standing and has that mean ε, and the sunlight is AM1.5G. The sphere is far smaller than the wavelength, and a value for a range is a mean over photon energy.", "r²SCAN puts the filled d bands of Au too high, so any transitions from them begin too low, in a true metal by some tenths of an eV.", "The lowest plasmon is taken as the first energy at which ε₁ rises through zero with an ε₂ under 2, or under 5 if that zero is sharp. The strongest peak of energy loss can lie far higher. Over 8 eV ε₁ often grazes zero, so the plasmon can be many eV wide, and another zero could have counted. Its energy hasn't been tested against measurement."], "values": {"unscreened_plasma_energy_of_free_electrons_eV": 4.89, "least_unscreened_plasma_energy_over_polarisations_eV": 3.45, "polarisation_of_plasmon_and_onset": "across c", "lowest_plasmon_eV": 12.19, "interband_onset_eV": null, "reflectance_percent": {"450 nm": 64, "550 nm": 66, "633 nm": 67, "650 nm": 67}, "permittivity_at_633_nm": {"ε1": -11, "ε2": 15}, "interband_ε2": {"0.5 eV": 70, "0.75 eV": 65, "1 eV": 45, "1.25 eV": 26, "1.5 eV": 21, "2 eV": 14, "3 eV": 6.1, "5 eV": 5.3}, "plasmonic_quality_−ε1/ε2_at_633_nm": 0.73, "colour_CIELAB": {"L*": 85, "a*": -1, "b*": 2, "C*": 3}, "sunlight_absorbed_by_an_opaque_piece_percent": 30, "daylight_through_a_10_nm_film_percent": 29, "width_of_hyperbolic_range_eV": 0.0, "absorption_of_a_small_sphere_in_water_um2_per_um3": {"400 to 700 nm": 24, "700 to 1350 nm": 4.3}, "mean_interband_ε2_from_800_to_2500_nm": 44}, "structure": {"cell": {"a": 4.474, "c": 10.429}, "sites": [["Sr", "2g", 0, 0.5, 0.2454], ["Pt", "1a", 0, 0, 0], ["Au", "1b", 0.5, 0.5, 0], ["Au", "2g", 0, 0.5, 0.6321], ["Al", "1c", 0.5, 0.5, 0.5], ["Al", "1d", 0, 0, 0.5], ["Al", "2g", 0, 0.5, 0.8826]], "relaxed_in": "r²SCAN", "starting_structure": "a calculated one from the Alexandria database"}, "ground_state": {"method": "r²SCAN", "program": "dft", "energy_above_hull_meV_per_atom": 38, "magnetic_order": "none"}, "notes_on_the_results": {"notes": ["The free electrons' plasma energy is 4.89 eV (5.5 across c and 3.4 along c). The plasmon is given for light polarised across c, where the crystal conducts best. That polarisation's ε₁ first rises through zero at 8.66 eV, but with an ε₂ of 2.1 that is too damped to count as a plasmon. With such a loss a zero counts only if its width is under a fifth of its energy, and this one's width is 3.12 eV. The lowest zero that is sharp, or has little loss, is the plasmon at 12.19 eV. By axis, the lowest plasmons are: none under 8 eV across c and 3.58 eV (a zero at 0.45 eV is too damped) along c.", "Up to 8 eV, the mean ε₂ of the transitions between bands has a local peak of 5.7 at 5.4 eV. For light polarised across c, the ε₂ of the transitions between bands is already over 1 at 0.3 eV, the lowest energy that is looked at, so no onset is given. A clear window, in which it stays under 1 just above the plasmon, is looked for only where the plasmon lies under 5 eV.", "At 633 nm, by axis, ε is −8.9 + 16i across c and −15 + 13i along c. Depending on the polarisation, it reflects 63% across c and 74% along c, a contrast of 11 points.", "Between 0.5 and 5 eV, a small sphere of it in water absorbs with its most prominent peak at 3.52 eV, where its cross-section for each volume is 82 μm² per μm³ and ε is −3.9 + 4.2i for the polarisation that absorbs most. The sphere's plasmon needs ε₁ near −3.5 and a small ε₂.", "From 3.59 eV to 5.41 eV, ε₁ is negative for one polarisation and positive for another, and that is the widest of several such stretches. But to count as hyperbolic it has to be larger in size than ε₂ in both, and no such range is 0.05 eV wide. Within that stretch it comes nearest at 3.76 eV, where ε is −2.5 + 4.0i across c and 1.4 + 3.7i along c."]}, "run_times": {"this_property": ["r²SCAN single point with independent-particle optics (10 atoms, 294 k-points, 147-point k-mesh for the optics, 133 bands, k·p interpolation between the k-points): 81 s on 4 vCPUs (AMD EPYC)."]}}